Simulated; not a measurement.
{"formula": "CuZnPdO4", "space_group": "Imma", "property": "magnetic ordering temperature, exchange couplings and magnons", "method": {"name": "r²SCAN+U (U = 3 eV on Cu) fit to collinear orders' energies, with a classical Monte Carlo", "program": "The DFT code and UppASD 6.0.2", "known_error": "Our tests had too few crystals with such spins to give its error."}, "notes": ["These values belong to the calculated collinear order, which may well not be the real one, and another order would have others.", "The couplings are from the energies of collinear orders, with the relaxed crystal held. 15 runs were made, in cells of up to 28 atoms. The k-meshes have 64 to 125 points.", "Without a U, this fit gave KCuF₃ five times its measured temperature, so with spins on Cu its temperatures may be far too high.", "The model leaves out anisotropy, which can hold a collinear order against a small gain.", "The Curie–Weiss temperature is much rougher than an ordering temperature, and can have the wrong sign where couplings compete.", "A coupling's neighbours are the number of such pairs that an atom of its first site has, on average.", "With the same couplings, quantum spins S would have mean-field and Curie–Weiss temperatures (S + 1)/S times as large as these classical ones.", "With a U the couplings and magnons may still be too strong. Classical spins order too low, which can hide that in the temperature.", "The remaining notes are on the crystal's structure and ground state.", "In our tests on ten oxides and oxychlorides of divalent Cu, the gap in r²SCAN with a U missed measured ones by 0.4 eV on average, and was from 1.0 too narrow to 0.4 too wide.", "r²SCAN+U can choose the wrong magnetic order, or give one to a crystal that really has none.", "Where Cu is beyond divalent, the gap and the moments can be false: r²SCAN with a U gave both to LaCuO₃, whose films are paramagnetic metals (Wang et al., arXiv:2504.07369, 2025)."], "caution": "Some of these results are doubtful; see the notes after them.", "structure": {"cell": {"a": 5.699, "b": 5.957, "c": 8.983}, "sites": [["Cu", "4c", 0.25, 0.25, 0.25], ["Zn", "4e", 0, 0.25, 0.6568], ["Pd", "4a", 0, 0, 0], ["O", "8h", 0, 0.0257, 0.223], ["O", "8i", 0.2351, 0.25, 0.9869]], "relaxed_in": "r²SCAN+U (U = 3 eV on Cu)", "starting_structure": "a calculated one from the Alexandria database"}, "values": {"neel_temperature_K": null, "mean_field_temperature_K": null, "curie_weiss_temperature_K": 4.6, "model_keeps_the_order": false, "magnon_bandwidth_meV": null, "mean_spins_with_what_they_induce_μB": {"Cu": 1.0}, "chief_couplings": [{"pair": "Cu–Cu", "distance_Å": 2.85, "neighbours": 2, "spins": "half opposed", "J_meV": 4.33}, {"pair": "Cu–Cu", "distance_Å": 5.39, "neighbours": 4, "spins": "half opposed", "J_meV": -0.04}, {"pair": "Cu–Cu", "distance_Å": 5.7, "neighbours": 2, "spins": "opposed", "J_meV": -2.59}, {"pair": "Cu–Cu", "distance_Å": 5.96, "neighbours": 2, "spins": "opposed", "J_meV": -1.28}, {"pair": "Cu–Cu", "distance_Å": 6.1, "neighbours": 8, "spins": "half opposed", "J_meV": 0.1}, {"pair": "Cu–Cu", "distance_Å": 6.6, "neighbours": 4, "spins": "half opposed", "J_meV": -0.09}]}, "ground_state": {"method": "r²SCAN+U", "program": "dft", "energy_above_hull_meV_per_atom": 0, "magnetic_order": "antiferromagnetic"}, "notes_on_the_results": {"notes": ["They are fitted to E = −Σ J e·e over pairs of unit vectors, so a positive J favours parallel spins. There are 7 couplings, out to 6.6 Å, which take in those of longer bonds. The fit misses the energies by 0.04 meV per spin, where those energies span 12 meV per spin.", "All of one atom's couplings add up to: Cu +7.75 meV. In such a sum each counts as positive where it favours this order. In the model, parallel spins lie 3.3 meV per spin above this order, with the structure held.", "Cooled in UppASD, the model ends in a spiral or canted state, 0.98 meV per spin below this order. That gain is 20.1% of the cooled state's energy. In that state the Cu–Cu pairs at 2.85 Å that are opposed in this order have a mean cosine of +0.43, and the Cu–Cu pairs at 2.85 Å that are parallel in this order have a mean cosine of +0.43.", "In a classical Monte Carlo (UppASD) the cooled state orders at 13 K, against 37 K in mean field. Since that state isn't the collinear order that was calculated, neither of its temperatures is given as a value. In one direction its order has next to no stiffness, since its layers or chains are hardly coupled or since couplings cancel, and a lone layer or chain of such spins never quite orders. So the Monte Carlo's figure is only an estimate: the temperature at which the order spreads across the finite sample that was simulated, or across one of its layers. Whether and where the real crystal orders would depend on its anisotropy and on quantum fluctuations, which are left out."]}, "run_times": {"this_property": ["r²SCAN+U single point, 13 runs (28 atoms, spin-polarised): from 14 s (72 k-points) to 34 s (64 k-points) on 16 vCPUs (AMD EPYC), summing to 4.5 min.", "r²SCAN+U single point, 2 runs (14 atoms, 5×5×5 k-mesh, spin-polarised): 22 to 27 s each on 4 vCPUs (AMD EPYC).", "UppASD, classical Heisenberg Monte Carlo temperature scan with the model's ground state (4 spins and 44 couplings per cell, supercells of some thousands of spins): 5.9 min on 16 vCPUs (AMD EPYC).", "Together these used 2.8 vCPU-hours."]}}